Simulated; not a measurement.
{"formula": "MgCu6Al6", "space_group": "Immm", "property": "optical response and colour of a metal", "method": {"name": "r²SCAN", "program": "dft", "known_error": "In our tests on 21 metals, its reflectance near 633 nm missed the measured one by 4 percentage points in the median, but by 19 to 28 in copper, TiN and AuAl₂, and in an earlier test by 38 in VN."}, "notes": ["The spectrum is that of independent particles, without local fields or spin–orbit coupling. The free electrons' damping isn't calculated, but taken as 0.1 eV. The transitions between bands are smeared by 0.1 eV, and their lifetimes, which would smooth peaks and dips, are left out.", "A reflectance is a flat surface's at normal incidence, and the colour is that of its mirror reflection in daylight. They and ε are means over polarisations. The film is free-standing and has that mean ε, and the sunlight is AM1.5G. The sphere is far smaller than the wavelength, and a value for a range is a mean over photon energy. The dip is the lowest clear local minimum from 390 to 750 nm, and its place is only rough.", "r²SCAN puts the filled d bands of Cu too high, so any transitions from them begin too low, in a true metal by some tenths of an eV.", "The lowest plasmon is taken as the first energy at which ε₁ rises through zero with an ε₂ under 2, or under 5 if that zero is sharp. The strongest peak of energy loss can lie far higher. Over 8 eV ε₁ often grazes zero, so the plasmon can be many eV wide, and another zero could have counted. Its energy hasn't been tested against measurement."], "structure": {"cell": {"a": 4.979, "b": 8.438, "c": 8.598}, "sites": [["Mg", "2a", 0, 0, 0], ["Cu", "4h", 0, 0.266, 0.5], ["Cu", "8k", 0.25, 0.25, 0.25], ["Al", "4g", 0, 0.3454, 0], ["Al", "4i", 0, 0, 0.3466], ["Al", "4j", 0.5, 0, 0.1933]], "relaxed_in": "r²SCAN", "starting_structure": "a calculated one from the Alexandria database"}, "values": {"unscreened_plasma_energy_of_free_electrons_eV": 5.3, "least_unscreened_plasma_energy_over_polarisations_eV": 5.05, "polarisation_of_plasmon_and_onset": "along a", "lowest_plasmon_eV": 15.74, "interband_onset_eV": null, "reflectance_percent": {"450 nm": 69, "550 nm": 64, "633 nm": 63, "650 nm": 64}, "permittivity_at_633_nm": {"ε1": -6.5, "ε2": 26}, "dip_in_reflectance": {"wavelength_nm": 610, "reflectance_percent": 62}, "interband_ε2": {"0.5 eV": 121, "0.75 eV": 70, "1 eV": 54, "1.25 eV": 38, "1.5 eV": 29, "2 eV": 26, "3 eV": 16, "5 eV": 5.6}, "plasmonic_quality_−ε1/ε2_at_633_nm": 0.25, "colour_CIELAB": {"L*": 84, "a*": 0, "b*": -4, "C*": 4}, "sunlight_absorbed_by_an_opaque_piece_percent": 29, "daylight_through_a_10_nm_film_percent": 15, "width_of_hyperbolic_range_eV": 0.0, "absorption_of_a_small_sphere_in_water_um2_per_um3": {"400 to 700 nm": 10, "700 to 1350 nm": 3.5}, "mean_interband_ε2_from_800_to_2500_nm": 57}, "ground_state": {"method": "r²SCAN", "program": "dft", "energy_above_hull_meV_per_atom": 23, "magnetic_order": "none"}, "notes_on_the_results": {"notes": ["The free electrons' plasma energy is 5.30 eV (5.8 along a, 5.0 along b and 5.1 along c). The plasmon is given for light polarised along a, where the crystal conducts best. With the transitions between bands, the lowest plasmon lies at 15.74 eV, where that polarisation's ε₁ rises through zero and ε₂, with the free electrons' part, is 0.59.", "For light polarised along a, the ε₂ of the transitions between bands is already over 1 at 0.3 eV, the lowest energy that is looked at, so no onset is given. A clear window, in which it stays under 1 just above the plasmon, is looked for only where the plasmon lies under 5 eV.", "At 633 nm, depending on the polarisation, it reflects 60% along a, 64% along b and 65% along c, a contrast of 5 points.", "The absorption of a small sphere of it in water has no strong, clear peak between 0.5 and 5 eV, but rises to 90 μm² per μm³ by 5 eV. The sphere's plasmon needs ε₁ near −3.5 and a small ε₂."]}, "run_times": {"this_property": ["r²SCAN single point with independent-particle optics (13 atoms, 375 k-points, 131 bands, k·p interpolation between the k-points): 2.2 min on 4 vCPUs (AMD EPYC)."]}}